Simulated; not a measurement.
{"material": "3 layers of α-In₂Se₃-type In₂S₃ (fourfold side down), stacked as AbBcA BaAcB AbBcA", "series": ["3 layers of α-In₂Se₃-type In₂S₃: the stacking changes"], "method": "Plane-wave PAW DFT in VASP, with static nuclei and a dipole correction, for a free-standing stack. It's relaxed in r²SCAN+rVV10 at 380 eV and 12×12 k-points, and again in each of rev-vdW-DF2, optB86b-vdW and LDA, on that method's own lattice. The lattice is the lone layer's. HSE06-D3(BJ) gives single points on the r²SCAN+rVV10 structures, at 350 eV and 6×6 k-points. Levels are generalised Kohn–Sham ones, on the mesh and the lines of symmetry, or for HSE06 on its mesh and at the main method's edges and valleys. Spin–orbit coupling is left out unless it's named, and starts with spin were tried in r²SCAN+rVV10. Each layer's type of structure is assumed, and it may never have been made in that form. The stacking is chosen, and keeps its threefold symmetry. It needn't be the lowest. Where a gap is closed, or so small that the smearing lets charge cross it, those k-points are too few. So unless a doubt says otherwise, the levels there, and any step and moved electrons, are from single points with 30×30 k-points and a smearing of 0.01 eV. So is the binding energy, while the structures keep the usual settings. The FFT grids are set by hand, so that compared runs share them, and VASP warns wherever one is under its accurate size.", "definitions": "A stacking's letters are its planes' sites from the bottom, with capitals for the anions and a space between layers. Two layers are parallel if the sites run the same way from the first plane of each to its second. The binding energy is against the layers alone on the same lattice, per area of one interface, and a spacing is between the facing planes of atoms. The potential's step is the electrostatic potential in the vacuum above less that below, and so is positive where the dipole points up. An electron's vacuum level is that much higher below than above. The polarisation is the dipole per area, which is ε₀ times the step. The moved electrons are those that cross the middle of a gap as the layers are put together.", "known_errors": ["Against measurements, r²SCAN+rVV10's mean absolute error, as a share of their mean, is 16% for the steps of BN's and four dichalcogenides' parallel stacks of 2 to 6 layers (chiefly Wang et al., arXiv:2108.07659, and Cao et al., arXiv:2407.20303; 14 values, mostly too low; 18% in changes between like cases, with 13 of 16 the right way; mark met); 0.3% for hexagonal layers' lattice constants, against their bulk crystals' (11 values, mostly too high; 2.2% in changes between like cases, with 53 of 53 the right way; mark met); 1.6% for the distances between layers' middles, against their bulk crystals' (13 values, mostly too high; 3.4% in changes between like cases, with 67 of 67 the right way; mark met). The marks are our own, and were set beforehand.", "r²SCAN+rVV10's steps are 10% off measured ones in bilayers and 20% in thicker stacks, for BN and dichalcogenides. It puts MoS₂'s above those of WS₂, MoSe₂ and WSe₂, where the one study of all four puts it lowest.", "The LDA has no long-range dispersion. Its binding energies in an early sample of bilayers differ from r²SCAN+rVV10's by 34% (144 cases, mostly below, and 50% at worst).", "Band edges and gaps weren't checked against measurements. These methods' gaps, HSE06's included, are usually under a free layer's quasiparticle gap."], "doubts": ["Some of these results are doubtful; see the notes after them."], "layers": [{"layer": "α-In₂Se₃-type In₂S₃ (fourfold side down)", "structure": "of α-In₂Se₃'s type", "r²SCAN+rVV10": {"own_lattice_constant_A": 3.868, "strain_percent": 0.0, "size_of_its_own_step_V": 1.64}}], "each_layer_against_the_one_below": ["antiparallel", "antiparallel"], "lattice_constant_A": {"r²SCAN+rVV10": 3.868, "rev-vdW-DF2": 3.891, "optB86b-vdW": 3.882, "LDA": 3.824}, "binding_energy_meV_per_A2": {"r²SCAN+rVV10": 16.96, "LDA": 11.31}, "spacings_from_the_bottom_A": {"r²SCAN+rVV10": [2.997, 2.994], "rev-vdW-DF2": [2.914, 2.912], "optB86b-vdW": [2.916, 2.915], "LDA": [2.791, 2.789]}, "potential's_step_mV": {"r²SCAN+rVV10": -3430.1, "rev-vdW-DF2": -2744.8, "optB86b-vdW": -2782.0, "LDA": -2993.5}, "methods_agree_on_its_sign": "yes", "polarisation_pC_per_m": {"r²SCAN+rVV10": -30.371, "rev-vdW-DF2": -24.303, "optB86b-vdW": -24.632, "LDA": -26.505}, "rise_of_the_mean_potential_at_the_atoms_from_each_layer_to_the_next_mV": {"r²SCAN+rVV10": [-959.7, -945.8], "rev-vdW-DF2": [-731.8, -695.8], "rev-vdW-DF2 with spin–orbit coupling": [-734.5, -698.6], "optB86b-vdW": [-743.8, -709.8], "LDA": [-812.6, -784.6]}, "electrons_moved_up_across_each_gap_1e12_per_cm2": {"r²SCAN+rVV10": [-16.18, -16.68]}, "note_on_the_edges": "In r²SCAN+rVV10, rev-vdW-DF2, rev-vdW-DF2 with spin–orbit coupling, optB86b-vdW and LDA the filled and empty bands cross or nearly touch, so there is little or no gap.", "r²SCAN+rVV10_structure": {"cell_A": [[3.3495, -1.9338, 0.0], [3.3495, 1.9338, 0.0], [0.0, 0.0, 40.0]], "fractional_positions": {"S": "0.0000 0.0000 0.1870; 0.3333 0.3333 0.2753; 0.0000 0.0000 0.3459; 0.3333 0.3333 0.4209; 0.0000 0.0000 0.5089; 0.3333 0.3333 0.5795; 0.0000 0.0000 0.6543; 0.3333 0.3333 0.7424; 0.0000 0.0000 0.8132", "In": "0.3333 0.3333 0.2154; 0.6667 0.6667 0.3156; 0.0000 0.0000 0.4490; 0.6667 0.6667 0.5491; 0.3333 0.3333 0.6825; 0.6667 0.6667 0.7828"}}, "notes_on_the_results": {"doubts": ["In r²SCAN+rVV10, rev-vdW-DF2, rev-vdW-DF2 with spin–orbit coupling, optB86b-vdW and LDA the gap of the stack is under 0.15 eV, or closed (bands that overlap can show as a negative gap, or as a small positive one). So small a gap is rough, since the k-mesh and the smearing can move it by a few hundredths of an eV or more.", "No result for HSE06: VASP's electrons didn't converge."]}, "run_times": ["r²SCAN+rVV10 relaxation in VASP, 3 runs (5 atoms): 181 to 215 s each on 8 vCPUs (AMD EPYC).", "r²SCAN+rVV10 relaxation in VASP (15 atoms): 2,784 s on 16 vCPUs (AMD EPYC).", "r²SCAN+rVV10 single point and bands in VASP, 2 runs (15 atoms): 392 to 998 s each on 32 vCPUs (AMD EPYC).", "r²SCAN+rVV10 single points in VASP (5 atoms): 160 s on 32 vCPUs (AMD EPYC).", "rev-vdW-DF2 relaxation in VASP, 3 runs (5 to 15 atoms): 152 to 1,227 s each on 8 vCPUs (AMD EPYC).", "rev-vdW-DF2 single point and bands in VASP (15 atoms): 403 s on 16 vCPUs (AMD EPYC).", "rev-vdW-DF2 single point and bands with spin–orbit coupling in VASP, 2 runs (15 atoms): 1,070 to 3,458 s each on 32 vCPUs (AMD EPYC, Intel Xeon).", "rev-vdW-DF2 single point and bands in VASP (15 atoms): 818 s on 32 vCPUs (AMD EPYC).", "rev-vdW-DF2 single points in VASP (5 atoms): 64 s on 16 vCPUs (AMD EPYC).", "optB86b-vdW relaxation in VASP, 3 runs (5 to 15 atoms): 141 to 1,148 s each on 8 vCPUs (AMD EPYC, Intel Xeon).", "optB86b-vdW single point and bands in VASP (15 atoms): 555 s on 16 vCPUs (AMD EPYC).", "optB86b-vdW single point and bands in VASP (15 atoms): 1,278 s on 32 vCPUs (AMD EPYC).", "optB86b-vdW single points in VASP (5 atoms): 153 s on 16 vCPUs (Intel Xeon).", "LDA relaxation in VASP, 3 runs (5 to 15 atoms): 60 to 516 s each on 8 vCPUs (AMD EPYC, Intel Xeon).", "LDA single point and bands in VASP (15 atoms): 450 s on 16 vCPUs (AMD EPYC).", "LDA single point and bands in VASP (15 atoms): 436 s on 32 vCPUs (AMD EPYC).", "LDA single points in VASP (5 atoms): 129 s on 16 vCPUs (Intel Xeon).", "r²SCAN+rVV10 single points with spin in VASP (15 atoms): 2,739 s on 16 vCPUs (AMD EPYC).", "r²SCAN+rVV10 single points of the layers, together and alone, in VASP (15 atoms): 1,827 s on 32 vCPUs (Intel Xeon).", "hybrid's single point in VASP, with no result as it passed its time limit: 28,804 s on 32 vCPUs (AMD EPYC).", "hybrid's single point in VASP, with no result: 22,507 s on 60 vCPUs (Intel Xeon)."]}